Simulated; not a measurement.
{"formula": "Ba2PrRuO6", "space_group": "Fm-3m", "property": "magnetic ordering temperature, exchange couplings and magnons", "method": {"name": "r²SCAN linear response, with a classical Monte Carlo", "program": "Our DFT code and UppASD 6.0.2", "known_error": "On insulators it came within a fifth of the measured ordering temperature for 10 of 16 in our first test, but within a quarter for only 3 of 11 in a second, where it gave 0.5 to 5 times the measured one."}, "notes": ["These values belong to the calculated collinear order, which may well not be the real one, and another order would have others.", "The spins are turned slightly, with all the electrons free to relax, and the energy is mapped on E = −Σ J e·e over pairs of unit vectors, so a positive J favours parallel spins.", "The response is on a k-mesh of 64 points, with 212 empty bands and a smearing of 0.05 eV.", "The model leaves out anisotropy, which can hold a collinear order against a small gain.", "The Curie–Weiss temperature is much rougher than an ordering temperature, and can have the wrong sign where couplings compete.", "A coupling's neighbours are the number of such pairs that an atom of its first site has, on average.", "With the same couplings, quantum spins S would have mean-field and Curie–Weiss temperatures (S + 1)/S times as large as these classical ones.", "The remaining notes are on the crystal's structure and ground state.", "Pr is calculated as trivalent, with its 4f electrons held in the core, so their moment and levels are left out. Its PAW file is pslibrary's, regenerated with an added f projector that was set by agreement with VASP.", "Pr's filled 4f level can really lie above the anions' bands, and narrow the gap greatly.", "r²SCAN can choose the wrong magnetic order, or give one to a crystal that really has none."], "caution": "Some of these results are doubtful; see the notes after them.", "values": {"neel_temperature_without_4f_moments_K": null, "mean_field_temperature_without_4f_moments_K": null, "curie_weiss_temperature_without_4f_moments_K": -248, "model_keeps_the_order": false, "magnon_bandwidth_meV": null, "mean_spins_with_what_they_induce_μB": {"Ru": 2.9}, "chief_couplings": [{"pair": "Ru–Ru", "distance_Å": 6.05, "neighbours": 4, "spins": "parallel", "J_meV": -6.58}, {"pair": "Ru–Ru", "distance_Å": 6.05, "neighbours": 8, "spins": "opposed", "J_meV": -4.77}, {"pair": "Ru–Ru", "distance_Å": 8.55, "neighbours": 6, "spins": "parallel", "J_meV": 0.09}, {"pair": "Ru–Ru", "distance_Å": 10.48, "neighbours": 24, "spins": "67% opposed", "J_meV": -0.02}]}, "structure": {"cell": {"a": 8.554}, "sites": [["Ba", "8c", 0.25, 0.25, 0.25], ["Pr", "4a", 0, 0, 0], ["Ru", "4b", 0.5, 0.5, 0.5], ["O", "24e", 0.2719, 0, 0]], "relaxed_in": "r²SCAN", "starting_structure": "a calculated one from the Materials Project"}, "ground_state": {"method": "r²SCAN", "program": "our DFT code", "energy_above_hull_meV_per_atom": 0, "magnetic_order_without_4f_moments": "antiferromagnetic"}, "notes_on_the_results": {"notes": ["In this calculation it is an insulator. The 4f spins of Pr are left out, since those electrons are held in the core. So these results are for the other spins alone. In the real crystal the 4f spins couple to those, which can change the order, its temperature and its magnons, most where the other spins' own couplings are weak.", "All of one atom's couplings add up to: Ru +12.6 meV. In such a sum each counts as positive where it favours this order. The model fades them out between 7 and 14 Å, and each sum is of the faded ones, though the chief couplings are given whole. Pairs that the crystal's symmetry relates have different couplings in this order, which no Heisenberg model on a rigid lattice would give. The couplings are therefore averaged, and then add up to: Ru +22.2 meV. In the model, parallel spins lie 43 meV per spin above this order, with the structure held.", "In the model this order is stable against every small turn, so no spiral, canting or other order lies lower. That is for the averaged couplings. With those that were calculated, a small turn lowers this order's energy markedly, so a canted state or another order may lie lower.", "In a classical Monte Carlo (UppASD) it orders at 32 K, against 86 K in mean field. Couplings that oppose this order cancel 49% of those that favour it. The Monte Carlo's figure is sensitive to errors in that share.", "Magnons, by UppASD's linear spin-wave theory without anisotropy: their band is 30 meV wide, and long waves travel at 19 km/s in the fastest direction and 3.3 in the slowest.", "Since the couplings that were calculated leave this order far from stable, neither its ordering temperatures nor its magnons count as values.", "In our tests this response put near neighbours' couplings up to about 4 meV too far in favour of the order that it started from. With couplings as weak as these, that can decide whether the order is stable, and raise its temperature and its magnons' energies and speeds.", "The remaining notes are on the crystal's structure and ground state.", "Without a U, the gap in r²SCAN of a compound with moments on an open d shell can be several times too narrow.", "The ground state leaves out spin–orbit coupling, which is strong on Ru, and can change or remove the moments, and with them the order and any gap."]}, "run_times": {"this_property": ["Our DFT code, r²SCAN single point (20 atoms, 64 k-points, spin-polarised, light settings): 12 s on 4 vCPUs (AMD EPYC).", "Our DFT code, r²SCAN single point with exchange couplings (20 atoms, 64 k-points, spin-polarised): 1.8 min on 16 vCPUs (AMD EPYC).", "UppASD, classical Heisenberg Monte Carlo temperature scan with the model's ground state and spin waves (2 spins and 78 couplings per cell, supercells of some thousands of spins): 19 s on 16 vCPUs (Intel Xeon).", "Together these used 34 vCPU-minutes."]}}